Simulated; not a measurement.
{"property": "capture of carriers at a defect's level", "host": "β-Ga₂O₃", "formula": "Ga2O3", "space_group": "C2/m", "defect": "Be on a site of Ga next to Fe on a site of Ga", "symbol": "Be_Ga–Fe_Ga", "level": "(-1/-2)", "lies_on": "site 1 of Ga's 2 kinds (4 O at a mean 1.84 Å in the crystal) and site 2 of Ga's 2 kinds (6 O at a mean 2.00 Å in the crystal)", "series": ["Capture at the levels of Be_Ga–Fe_Ga in β-Ga₂O₃", "Capture at the (-1/-2) level of Be_Ga in β-Ga₂O₃, alone and with a neighbouring defect", "Capture at the (-1/-2) level of Fe_Ga in β-Ga₂O₃, alone and with a neighbouring defect"], "method": "Every value is calculated by DFT, and not measured, in our plane-wave PAW DFT code. Each is under its method's name: the screened hybrid HSE06; DD-r²SCAN, which is r²SCAN with a share of 1/ε∞ = 0.265 of unscreened exact exchange; the middle-range hybrid HISS; or plain r²SCAN, whose gap is too narrow. The cell has 170 sites, on r²SCAN's lattice, with one mean-value k-point and smooth cutoffs centred on 510 eV (HSE06 and HISS) and 540 eV (DD-r²SCAN and r²SCAN). Each charge's start came from a search of many sites, shapes and spins in r²SCAN and HSE06, on an earlier build. HSE06 relaxed those starts. To find two states that a downhill path joins, one charge's structure is then given the other charge and relaxed. Each method relaxed both states at those spins, and followed each along the line through the minima, with closed shells kept unpolarised. Lower electronic states were searched for at both minima's structures, and not at the other points. The points take a looser SCF tolerance than the default, which moved a test's energy by under 0.2 meV. Where the carrier leaves its orbital on the defect, the difference of the two curves is extended as a straight line. Levels have Kumagai and Oba's correction (Phys. Rev. B 89, 195205), and count from that method's own band edges. The ions beyond the cell are added, as a second vibration that a point charge displaces, to the relaxation energies, Huang–Rhys factors, light, barriers and cross-sections. Cross-sections follow Alkauskas, Yan and Van de Walle (Phys. Rev. B 90, 075202), on each method's anharmonic curves. All take HSE06's electron–phonon coupling with the bands within 26 meV of the edge, uncorrected for the cell's charge, and a point charge's Sommerfeld factor at HSE06's harmonic mean mass. That analysis is by our own code. There is no spin–orbit coupling, dispersion term, vibrational entropy or narrowing of the gap by vibrations.", "lab_check": {"result": "This kind missed most of the marks that were set before it was compared with measurements. Only its levels passed. The figures are HSE06's, mostly for Si, Ge and GaN, and no gate oxide or silicon nitride was checked.", "levels": "Passed in HSE06 and DD-r²SCAN, and missed in the other two. 55 of 57 were found, and missed by 0.13 eV on average (10% of the gap), and by up to 0.67. DD-r²SCAN's missed by 0.13, HISS's by 0.18 and r²SCAN's by 0.28. Differences within a host missed by 0.14 eV, which is 90% of their mean size, though those over 0.2 eV had the right sign in 93% of pairs. The only three in oxides (Ga₂O₃ and ZnO) were all about 0.4 eV too shallow (34 to 71% of their depth). HSE06's gaps of GaN and AlN are 8% too narrow, and the other hybrids' 5 to 16% too wide. Oxides' gaps may be further off.", "relaxation_energies": "Missed. 20 were too large by 0.17 eV on average (53% of the measured mean), as an offset and not a factor, and the other hybrids' were larger still. In GaN about 0.07 eV of that comes from how the measured ones are defined. Changes within a host were good to 28%, and those over 0.1 eV had the right sign in 96% of pairs. Ten phonon energies were 37% too low, largely as they leave out the ions beyond the cell.", "light": "Missed. All 16 energies were too low, by 0.45 eV on average (17%; DD-r²SCAN's missed by 12% and HISS's by 11%) and by up to 1.3 in ZnO, though changes over 0.2 eV within a host all had the right sign. Ten widths in GaN were within 11% on average, but their order was unreliable.", "cross_sections": "Missed badly. 30 of 44 got a value. The 16 that release under three times their relaxation energy were off by a median factor of 10, and by up to 10⁵. The other 14 were off by a median factor of about 6,000, and by up to 10¹⁰ or more, nearly all too low, as were all 7 at attractive centres.", "barriers": "Missed. The cross-sections' own had a value for only 11, which missed by 0.02 eV on average, or as much as their size. Of the 16 classical barriers on the curves, 8 were under 0.1 eV, and the rest were 0.12 to 2.3 eV. So a high barrier or a small cross-section here doesn't show that the real capture is slow."}, "known_error": "A random sample, of 69 levels of 25 defects, was repeated in HSE06 in a cell about twice as large, at one k-point. In gaps over 2 eV the levels moved by 0.3% of the gap on average, the relaxation energies by 1.5% of their mean and the barriers by 5% of theirs. In narrower gaps those were 1.3%, 7% and 27%, the last mostly in a few cases. Cross-sections typically moved under twofold, but at worst by over 10⁵ (in Ge). By the later, fuller set of those repeats, about one in nine distances between the minima, and one in seven Huang–Rhys factors, moved by 10% or more. Searching 26 crossings in all coordinates changed their barriers by about 20% of their mean, and lowered 5 by over 0.1 eV. In a small cell, VASP's HSE06 repeated 172 sums of the two relaxation energies to 0.3% of their mean in the wider gaps, and to 0.5% in the narrower. In one more it ended in another electronic state, and was 55% higher. A barrier that rests on an extended curve is rough. Searching 61 defects again, with three times the random moves, found a lower state at 7 of their 183 stable charges (4%).", "definitions": "Q is the mass-weighted distance along the straight line from the higher charge's minimum (x = 0) to the lower's (x = 1). A charge's relaxation energy is its energy at the other's structure above its own minimum. Its phonon energy is from the cell's curvature along Q about that minimum, and its Huang–Rhys factor counts the phonons in its relaxation. A barrier on the curves is the least classical energy at which the two states meet, with the carrier at its band's edge. Tunnelling or a crossing off the line can make a real activation energy far lower, and a repulsive centre's field adds to it. Marcus's is (released − λ)²/4λ, for the mean relaxation energy λ, where the two are within twofold. A capture is inverted if it releases more than the final charge's relaxation energy. Light's energies are vertical ones, between the level and that band's edge. They're given where they lie in the gap and both charges keep the carrier on the defect, and don't show that it glows. A width is at half height, for a Gaussian. It takes one vibration along the line for all those in the cell, and so is narrower than they would give wherever soft and stiff ones both take part. A cross-section is for direct capture by many phonons alone, into one final structure, and is the coefficient over √(3kT/m), with the density-of-states mass. It leaves out capture through excited or hydrogen-like states, other vibrations, Auger capture and light, so a real one can be far larger. The carrier is taken to be in its band, though many oxides trap holes by themselves. A host's atom between the sites, with an empty site beside it, has sometimes just swung aside by about 1 Å, with its bonds whole. A small v is a vacancy.", "notes_with_values_in_HSE06_unless_they_name_another_method": ["In this host HSE06 traps a hole with no defect, about 0.24 eV from its band's edge. So a defect binds one only by as much as its level is deeper than that.", "Some of these results are doubtful; see the notes after them."], "band_gap_eV": {"HSE06": 4.21, "DD-r²SCAN": 5.54, "HISS": 5.39, "r²SCAN": 3.02}, "level_above_valence_band_eV": {"HSE06": 4.08, "DD-r²SCAN": 4.89, "HISS": 4.4, "r²SCAN": 3.49}, "distance_between_the_minima_u½Å": {"HSE06": 1.46, "DD-r²SCAN": 1.48, "HISS": 1.48, "r²SCAN": 1.27}, "longest_move_of_an_atom_Å": {"HSE06": 0.14, "DD-r²SCAN": 0.14, "HISS": 0.14, "r²SCAN": 0.12}, "part_of_each_relaxation_energy_from_ions_beyond_the_cell_eV": 0.3, "states": [{"charge": -1, "net_spin_μB": 5, "structure_in_HSE06": "One Be lies on a 4-fold site of Ga, with 4 O at 1.65 to 1.83 Å. One Fe lies on a 6-fold site of Ga, with 6 O at 1.93 to 2.15 Å. Those two atoms are 3.19 Å apart.", "relaxation_energy_eV": {"HSE06": 1.0, "DD-r²SCAN": 1.07, "HISS": 1.1, "r²SCAN": 0.77}, "phonon_energy_meV": {"HSE06": 55, "DD-r²SCAN": 56, "HISS": 57, "r²SCAN": 51}, "Huang_Rhys_factor": {"HSE06": 17.0, "DD-r²SCAN": 17.0, "HISS": 18.0, "r²SCAN": 13.0}}, {"charge": -2, "net_spin_μB": 4, "structure_in_HSE06": "One Be lies on a 4-fold site of Ga, with 4 O at 1.59 to 1.87 Å. One Fe lies on a 6-fold site of Ga, with 6 O at 1.99 to 2.23 Å. Those two atoms are 3.19 Å apart.", "relaxation_is_a_rough_one_from_an_extended_curve_in": "r²SCAN", "relaxation_energy_eV": {"HSE06": 0.96, "DD-r²SCAN": 1.03, "HISS": 1.06, "r²SCAN": 0.62}, "phonon_energy_meV": {"HSE06": 50, "DD-r²SCAN": 51, "HISS": 52, "r²SCAN": 38}, "Huang_Rhys_factor": {"HSE06": 17.0, "DD-r²SCAN": 18.0, "HISS": 18.0, "r²SCAN": 12.0}}], "electron_capture": {"reaction": "Be_Ga–Fe_Ga(-1) + e⁻ → Be_Ga–Fe_Ga(-2)", "centre": "repulsive", "energy_released_eV": {"HSE06": 0.12, "DD-r²SCAN": 0.65, "HISS": 0.99, "r²SCAN": -0.47}, "barrier_on_the_curves_eV": {"DD-r²SCAN": 0.04, "HISS": 0.0}, "Marcus's_barrier_eV": {"HSE06": 0.19, "DD-r²SCAN": 0.04, "HISS": 0.0, "r²SCAN": 0.49}, "absorbed_light_that_frees_the_carrier_eV": {"HSE06": 1.12, "DD-r²SCAN": 1.72, "HISS": 2.09, "r²SCAN": 0.3}, "doubts_on_the_cross_section": "With the coupling at Be_Ga–Fe_Ga(-1) instead, HSE06 gives 1.6e-19 cm².", "direct_multiphonon_cross_section_at_300_K_cm²": {"HSE06": 1.3e-20, "DD-r²SCAN": 4e-18, "HISS": 1.3e-17, "r²SCAN": "under 1e-24"}, "its_range_among_the_hybrids_in_decades": 3.0, "in_HSE06": {"coupling_eV_per_u½Å": 0.014, "coupling_taken_at": "Be_Ga–Fe_Ga(-2)", "Sommerfeld_factor_at_300_K": 0.029, "coefficient_at_300_K_cm³_per_s": 2.9e-13, "cross_section_cm²": {"150 K": 5.4e-22, "450 K": 8.5e-20}, "its_activation_energy_near_300_K_eV": 0.13}}, "hole_capture": {"reaction": "Be_Ga–Fe_Ga(-2) + h⁺ → Be_Ga–Fe_Ga(-1)", "centre": "attractive", "energy_released_eV": {"HSE06": 4.08, "DD-r²SCAN": 4.89, "HISS": 4.4, "r²SCAN": 3.49}, "barrier_on_the_curves_eV": {"DD-r²SCAN": "over 2.5", "HISS": "over 2.5"}, "Marcus's_barrier_eV": {"HSE06": 2.48, "DD-r²SCAN": "over 2.5", "HISS": "over 2.5", "r²SCAN": "over 2.5"}, "emitted_light_eV": {"HSE06": 3.09, "DD-r²SCAN": 3.82, "HISS": 3.3, "r²SCAN": 2.73}, "its_width_at_0_K_eV": {"HSE06": 0.57, "DD-r²SCAN": 0.6, "HISS": 0.61, "r²SCAN": 0.54}, "doubts_on_the_cross_section": "In HSE06 the capture releases over three times its relaxation energy, where one vibration gives far too little, and other routes usually take over. An attractive centre often captures much faster through its hydrogen-like states.", "direct_multiphonon_cross_section_at_300_K_cm²": {"HSE06": "under 1e-24", "DD-r²SCAN": "under 1e-24", "HISS": "under 1e-24", "r²SCAN": "under 1e-24"}, "in_HSE06": {"coupling_eV_per_u½Å": 0.0059, "coupling_taken_at": "Be_Ga–Fe_Ga(-1)", "Sommerfeld_factor_at_300_K": 56.0}}, "agreement_between_methods": {"the_level_lies": {"in the gap's upper half": "HSE06, DD-r²SCAN and HISS", "outside the gap": "r²SCAN"}, "the_lower_barrier_on_the_curves_is": {"the electron's": "HSE06, DD-r²SCAN, HISS and r²SCAN"}, "the_electron's_capture_is": {"not inverted": "HSE06, DD-r²SCAN, HISS and r²SCAN"}, "the_hole's_capture_is": {"inverted": "HSE06, DD-r²SCAN, HISS and r²SCAN"}, "range_of_λ_among_the_hybrids_as_percent_of_its_mean": 10}, "atoms_in_HSE06": {"orbital_that_takes_the_carrier": "By Löwdin's projections at x = 0.5 and one k-point, which can make like atoms differ, it has 94% on Fe1 (mostly d), and 0% on the half of the atoms that is furthest from the defect.", "bonds_and_near_distances_that_change_most_Å_from_-1_to_-2": ["O5–Fe1 1.958 → 2.089", "O6–Fe1 1.968 → 2.089", "O7–Fe1 2.102 → 2.201", "O9–Fe1 2.146 → 2.235", "O1–Fe1 1.930 → 1.988", "Ga1–O7 2.057 → 2.002"], "columns": "atom | place at x = 0, in Å from the defect's middle | move to x = 1, in Å | moments at x = 0 and 1, in μB | Bader charges likewise", "nearest_atoms": ["Be1 | -1.38 -0.75 -0.30 | 0.00 0.01 -0.02 | 0.01 0.01 | 1.76 1.76", "Fe1 | 1.38 0.75 0.30 | -0.01 0.01 0.01 | 4.23 3.63 | 1.96 1.46", "O1 | -0.52 0.63 -0.02 | -0.06 -0.02 -0.02 | 0.15 0.08 | -1.41 -1.46", "O2 | -0.50 -2.11 -0.01 | -0.01 0.00 -0.01 | 0.00 0.00 | -1.44 -1.44", "O3 | -1.83 -0.74 -1.91 | -0.02 -0.01 -0.02 | 0.00 0.00 | -1.45 -1.45", "O4 | -2.71 -0.74 0.95 | -0.02 -0.01 0.01 | 0.00 0.00 | -1.42 -1.41", "O5 | 1.86 -0.76 -0.85 | 0.08 -0.10 -0.03 | 0.14 0.05 | -1.32 -1.34", "O6 | 1.79 2.30 -0.83 | 0.09 0.10 -0.04 | 0.13 0.05 | -1.33 -1.35", "O7 | 1.31 -0.76 1.76 | 0.01 -0.10 0.03 | 0.08 0.04 | -1.34 -1.35", "O8 | 3.36 0.78 1.04 | 0.03 0.00 0.04 | 0.07 0.04 | -1.35 -1.36", "O9 | 1.30 2.32 1.76 | 0.02 0.10 0.03 | 0.07 0.04 | -1.35 -1.35", "Ga1 | 1.39 -2.24 0.33 | 0.00 0.02 -0.01 | 0.01 0.00 | 2.04 2.04"]}, "curves_in_HSE06": {"columns": "x | Q in u½Å | the cell's energy in eV above its own minimum, of Be_Ga–Fe_Ga(-1) | of Be_Ga–Fe_Ga(-2). Brackets mark a point that the curve leaves out, as one charge's electrons are changing their state there or before it, and a dash one that wasn't obtained.", "points": ["-1.73 | -2.53 | 2.614 | –", "-1.30 | -1.89 | 1.413 | –", "-0.87 | -1.27 | 0.613 | –", "-0.44 | -0.64 | 0.149 | (1.244)", "0.00 | 0.00 | 0.000 | 0.658", "0.25 | 0.36 | 0.046 | 0.366", "0.50 | 0.73 | 0.182 | 0.161", "0.75 | 1.09 | 0.401 | 0.040", "1.00 | 1.46 | 0.698 | 0.000", "1.47 | 2.14 | 1.450 | 0.134", "2.00 | 2.91 | 2.572 | 0.588", "2.56 | 3.73 | 4.028 | 1.386", "3.16 | 4.61 | 5.870 | 2.584"]}, "host_crystal": {"primitive_cell_Å": ["0.0000 3.0398 0.0000", "-1.3888 0.0000 5.6410", "6.1283 -1.5199 0.0022"], "supercell_matrix": [[-2, -2, -1], [-4, 1, 0], [1, -1, -2]], "nearest_image_Å": 12.6, "means_over_directions_in_r²SCAN": {"optical_permittivity": 3.78, "static_permittivity": 11.0, "mean_longitudinal_optical_phonon_meV": 80}, "masses_of_one_band_and_valley_in_HSE06": {"electron": {"density_of_states": 0.27, "harmonic_mean": 0.27}, "hole": {"density_of_states": 3.7, "harmonic_mean": 3.6}}}, "notes_on_the_results": {"notes_with_values_in_HSE06_unless_they_name_another_method": ["This Be_Ga–Fe_Ga(-1) lies 0.02 eV above the lowest that was found at that charge. The level between the two charges' lowest states is at 4.11 eV from the valence band's edge.", "In the search for starts this pair at -2 lay above its separated parts at every Fermi level, so there it isn't bound, and would last only while they can't move.", "In r²SCAN the level lies outside the gap, so one of the two charges would give up its carrier to a band."]}, "run_times": ["HSE06 relaxation and search for lower electronic states in our DFT code, 3 runs (170 atoms): 32 to 49 s each on one H100.", "HSE06 in our DFT code: both charges' relaxations, the points of both curves, and the searches for lower electronic states (170 atoms): 345 s on one H100.", "HSE06 relaxation of the perfect supercell, and band edges in the primitive cell, in our DFT code (170 atoms): 19 s on one H200.", "HSE06 electron–phonon couplings with the band edges in our DFT code (170 atoms): 223 s on one H100.", "DD-r²SCAN in our DFT code: both charges' relaxations, the points of both curves, and the searches for lower electronic states (170 atoms): 389 s on one H100.", "DD-r²SCAN relaxation of the perfect supercell, and band edges in the primitive cell, in our DFT code (170 atoms): 17 s on one H200.", "HISS in our DFT code: both charges' relaxations, the points of both curves, and the searches for lower electronic states (170 atoms): 375 s on one H100.", "HISS relaxation of the perfect supercell, and band edges in the primitive cell, in our DFT code (170 atoms): 51 s on one H200.", "r²SCAN in our DFT code: both charges' relaxations, the points of both curves, and the searches for lower electronic states (170 atoms): 1,777 s on 32 vCPUs (AMD EPYC 9755).", "r²SCAN relaxation of the perfect supercell, and band edges in the primitive cell, in our DFT code (170 atoms): 20 s on 32 vCPUs (AMD EPYC)."]}